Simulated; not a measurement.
{"formula": "NaMoF6", "space_group": "C2/m", "property": "relaxed structure and formation energy", "method": {"name": "r²SCAN+U (U = 2.7 eV on Mo)", "program": "dft", "known_error": "On oxides and halides with a U in our tests, it missed measured formation enthalpies by 0.03 eV per atom and volumes by 1% on average. Its competing phases and elements may have used one too. Put on one zero, their energies agreed within 0.13 meV per atom in nine of ten, but about one magnetic run in fifty ended in another state."}, "notes": ["A learned potential took the relaxation's first steps, and DFT finished it. No distortion of lower symmetry was looked for, except any that an order of spins or orbitals brings, so the crystal may be unstable against one.", "The hull is built from a list of measured and predicted phases of these elements, in the same method. Most of those were relaxed by a learned potential and then loosely by DFT, which in a few left the potential's cell as it was.", "The energies of the metals with a U, and of O₂, F₂ and Cl₂, each have a shift that is fitted to measured formation enthalpies.", "In our tests on fluorides of Cr and Co, the method favoured the metal's higher valence by about 0.2 eV per metal atom, which bears on the energy above the hull.", "A label such as F1 counts that element's sites, in the structure's order.", "The formation energy is relative to bcc Na, Mo's fitted energy and F₂'s fitted energy.", "The gap in r²SCAN+U may be too narrow, but a U on Mo or W can also open a gap in a crystal that is really a metal.", "r²SCAN+U can choose the wrong magnetic order, or give one to a crystal that really has none.", "A U can give moments to a compound with one d electron that really has none, as it does the metal SrVO₃, and VO₂, whose ions really pair.", "With a U, an order of the d orbitals can distort a crystal far more than it really does."], "caution": "Some of these results are doubtful; see the notes after them.", "values": {"formation_energy_eV_per_atom": -2.804, "energy_above_hull_meV_per_atom": 0, "band_gap_eV": 1.67, "gap_is_direct": false, "least_direct_gap_eV": 1.7, "density_g_per_cm3": 2.91, "volume_Å3_per_atom": 16.59, "magnetic_order": "ferromagnetic", "kind_of_order_is_decided_in_this_method": false, "net_moment_μB_per_formula_unit": 1.0, "dimensions_of_bonding": 3, "is_polar": false, "nearest_neighbours_Å": {"Mo–F": 1.88, "Na–F": 2.25}, "neighbours": {"Na": "6 F (2 at 2.25 and 4 at 2.28 Å) [NaF₆ octahedron]", "Mo": "6 F (4 at 1.88 and 2 at 1.91 Å) [MoF₆ octahedron]", "F1": "1 Mo at 1.91 Å and 1 Na at 2.25 Å", "F2": "1 Mo at 1.88 Å and 1 Na at 2.28 Å"}, "shortest_distances_of_other_pairs_Å": {"Na–Mo": 3.99}, "lowest_mixture_of_other_formulas": [{"formula": "Na2MoF6", "space_group": "P2_1/c", "share_of_atoms": 0.562, "formation_energy_eV_per_atom": -2.936, "structure_is_by_analogy": true}, {"formula": "MoF6", "space_group": "Pnma", "share_of_atoms": 0.438, "formation_energy_eV_per_atom": -2.567, "structure_is_from": "the Materials Project"}], "energy_above_that_mixture_meV_per_atom": -29}, "measured": ["Measured on NaMoF6 (Fm-3m): volume 17.19 Å³/atom (diffraction)."], "structure": {"cell": {"a": 9.71, "b": 5.978, "c": 5.562, "beta": 124.71}, "sites": [["Na", "2a", 0, 0, 0], ["Mo", "2d", 0, 0.5, 0.5], ["F", "4i", 0.2729, 0, 0.1674], ["F", "8j", 0.0498, 0.2724, 0.3276]], "relaxed_in": "r²SCAN+U (U = 2.7 eV on Mo)", "before_relaxation": {"source": "a calculated one from the Materials Project", "space_group": "Fm-3m", "cell": {"a": 8.269}, "sites": [["Na", "4a", 0, 0, 0], ["Mo", "4b", 0.5, 0.5, 0.5], ["F", "24e", 0.2715, 0, 0]]}}, "notes_on_the_results": {"notes": ["The lowest orders that were compared lie within 1 meV per magnetic atom of each other, so in this method the crystal would order only below about 10 K, if at all, unless other pairs of spins couple more strongly.", "The crystal's relaxation moved far from the starting structure.", "The crystal's relaxation began in space group Fm-3m with 8 atoms in the primitive cell, and didn't keep that symmetry.", "Through its 6 F, Na shares corners with 6 Mo. Through its 6 F, Mo shares corners with 6 Na.", "Another structure of this formula, one from the Materials Project in space group Fm-3m, lies 2 meV per atom above the crystal, which counts as a tie, and its volume is about 8% larger.", "The magnetic order is undecided, since the lowest states are too close to rank with confidence.", "Occupations of the d shells' natural orbitals, out of 1 for each spin, with U = 2.7 eV on Mo: Mo, majority 0.96, 0.34, 0.33, 0.28, 0.27 and minority 0.32 × 2, 0.25 × 2, 0.20.", "The electrons with a U may settle in several states, and this is the lowest that a search found in this cell. The orbitals with a U have less symmetry than the starting structure, and the atoms were free to follow.", "The band gap is indirect, from the zone-boundary point k = (1, 0, −0.5) to Γ. Both edges of the gap belong to the majority spin. The least direct gap within one spin lies at the zone-boundary point k = (1, 0, 0). Here k is in the reciprocal axes of the conventional cell."]}, "run_times": {"relaxation_and_ground_state": ["r²SCAN+U single point (8 atoms, 4×4×4 k-mesh, spin-polarised): 6 s on 4 vCPUs (AMD EPYC).", "r²SCAN+U search for the lowest filling of the orbitals, 3 runs (8 atoms, spin-polarised, light settings): from 5 s (3×3×3 k-mesh) to 54 s (16 k-points) on 4 vCPUs (AMD EPYC), summing to 95 s.", "r²SCAN+U single point, 15 runs: from 5 s (8 atoms, 4×4×4 k-mesh, light settings) to 12 s (16 atoms, 32 k-points, spin-polarised, light settings) on 4 vCPUs (AMD EPYC), summing to 2.1 min.", "r²SCAN+U single point, 3 runs (spin-polarised): from 8 s (8 atoms, 300 k-points) to 17 s (16 atoms, 168 k-points) on 16 vCPUs (AMD EPYC), summing to 35 s.", "r²SCAN+U relaxation, 3 runs (8 atoms, 4×4×4 k-mesh, spin-polarised): from 14 s (6 steps) to 48 s (21 steps) on 4 vCPUs (AMD EPYC), summing to 80 s.", "r²SCAN+U relaxation, stopped by an error (8 atoms, 4×4×4 k-mesh, spin-polarised, 31 steps): 5.2 min on 4 vCPUs (AMD EPYC).", "r²SCAN+U single point with band energies, 2 runs (8 atoms, 336 k-points, spin-polarised): 10 s (bands at 35 k-points) and 12 s (bands at 146 k-points) on 16 vCPUs (AMD EPYC).", "Together these used 57 vCPU-minutes."]}}